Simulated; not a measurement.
{"material": "P6₃/mmc Ti₃SiC₂(0001) on P6₃/mcm Y₅Si₃(0001)", "family": "joints between two conductors", "design": {"substrate": "Y5Si3", "film": "Ti3SiC2", "fit": 1}, "method": "One abrupt interface between two stoichiometric slabs in vacuum, at 0 K, with the film strained to the substrate. Indices are on the axes of each space group's standard setting. Each crystal was relaxed beforehand in r²SCAN+rVV10 in VASP. The learned potential PET-MAD ranked its faces and endings, and with D3 chose the arrangement, and but for magnetic metals and some other magnets set the film's thinning and inner displacements and each slab's far face, which DFT holds as they are. r²SCAN+rVV10 in our DFT code (PAW, 480 eV, dipole correction) relaxed up to 6 Å on each side of the interface, and the same atoms of each slab alone, for up to three pairs of endings. The values are those of the pair with the highest work of separation less the cost of its two cuts, which is the potential's less what the bare slabs gain in DFT.", "check_against_measurements": {"summary": "The works were compared with published values for 30 pairs. The 6 pairs of solid elements, whose values rest on estimated surface energies, were 0.27 J/m² off (root mean square), but the 24 of a metal on a carbide, nitride or boride, mostly measured as liquid drops and then raised by 28% (the median by which the solid metals' calculated surface energies exceed their liquids' measured surface tensions), were 1.3 J/m² too high on average, and their differences hardly beat predicting none (1.15 against 1.26 J/m²). The work functions of 41 faces, nearly all of elements, were 0.31 eV off, and 0.11 eV too low on average. Works between other compounds, and the distance, are unchecked. About a fifth of the library was added after this comparison: most of its magnets, ordered alloys and semimetals, every crystal of over 24 atoms, and those with Pr, Nd or a noble gas.", "properties": {"work of separation": {"bar": "missed, with an error in a change of 1.18 J/m², against a bar of 0.45 and 1.44 for predicting no change", "least_change_taken_as_resolved": "1.45 J/m²"}, "contact potential": {"bar": "missed, with an error in a change of 0.41 eV, against a bar of 0.30 and 0.82 for predicting no change", "least_change_taken_as_resolved": "0.45 eV"}}}, "warnings": ["Nothing tests how far the two crystals would react in time, or whether this interface could be grown. Other faces, endings or oxygen contents can give very different values."], "caution": "Some of these results are doubtful; see the notes after them.", "substrate": {"formula": "Y5Si3", "space_group": "P6_3/mcm", "lattice_lengths_A": [8.437, 8.437, 6.378], "face": "(0001)", "cells_in_the_ending": 1, "outer_planes_before_relaxing": "Y₂, Y₃Si₃ at 1.6 Å", "on_the_relaxed_bare_face": "each element's outermost atom lies at a depth of 0.0 Å for Y and 1.4 Å for Si", "bare_work_function_eV": 2.42}, "film": {"formula": "Ti3SiC2", "space_group": "P6_3/mmc", "lattice_lengths_A": [3.066, 3.066, 17.651], "face": "(0001)", "cells_in_the_ending": 1, "outer_planes_before_relaxing": "Si, Ti at 2.0 Å", "on_the_relaxed_bare_face": "each element's outermost atom lies at a depth of 0.0 Å for Si, 2.3 Å for Ti and 3.3 Å for C", "note": "The lattice lengths are the unstrained crystal's, and the bare levels the strained film's.", "bare_work_function_eV": 4.89}, "fit": "7 cells of Ti₃SiC₂(0001) on 1 of Y₅Si₃(0001), with [1-540] along [11-20], in 61.6 Å² and 116 atoms; the film is strained by +4.0% and +4.0% in the plane and −3.0% along its normal", "values": {"work_of_separation_J_per_m2": 3.33, "shortest_distance_across_A": 2.5, "contact_potential_eV": 2.47}, "standard_errors": {}, "definitions": {"work_of_separation_J_per_m2": "The energy to part the interface into two relaxed slabs, with the film still strained.", "shortest_distance_across_A": "The shortest distance between an atom of the substrate and one of the film.", "contact_potential_eV": "The film's work function less the substrate's, on the bare faces that join."}, "search": ["the learned potential PET-MAD, with D3's dispersion, relaxed 128 placings of 6 pairs of endings, and has a work of separation of 3.65 J/m² for this one", "Y₅Si₃ ends, before relaxing and in one cell of its face, in Y₂, Y₃Si₃ at 1.6 Å", "Ti₃SiC₂ ends, before relaxing and in one cell of its face, in Si, Ti at 2.0 Å"], "other_endings": ["in the same DFT with Y₅Si₃ ending in Y, Y₃Si₃ at 1.6 Å (the cut goes through a plane of Y₂, and leaves it partly filled, with Y), which ranks 0.53 J/m² behind: contact potential +2.45 eV and work of separation 2.83 J/m², with a bare work function of 2.44 eV for Y₅Si₃ and Si–Si nearest across (its joined cell's furthest atom, of Si, moved 1.13 Å; less sure, for a rearranged bare slab)", "in the same DFT with Y₅Si₃ ending in Y₃Si₃, Y₂ at 1.6 Å and Ti₃SiC₂ ending in Ti, C at 1.1 Å, Ti at 2.4 Å, which ranks 0.71 J/m² behind: contact potential +0.92 eV and work of separation 3.04 J/m², with a bare work function of 3.70 eV for Y₅Si₃, a bare work function of 4.63 eV for Ti₃SiC₂ and Ti–Si nearest across (its joined cell's furthest atom, of Y, moved 0.41 Å)"], "bonding": "shortest distance across 2.50 Å (Si–Si, the film's atom first); contacts within 1.17 times their covalent radii and 0.7 Å of both atoms' shortest: Si–Si 3.2 per nm² at 2.50–2.52 Å, Si–Y 30.8 per nm² at 2.71–3.38 Å, Ti–Y 3.2 per nm² at 3.17–3.35 Å", "structure": {"cell_A": [[8.437, 0.0, 0.0], [-4.218, 7.307, 0.0], [0.0, 0.0, 40.32]], "symbols": "Y Y Y Si Si Si Y Y Y Y Y Si Si Si Y Y Y Y Y Si Si Si Y Y Y Y Y Si Si Si Y Y Ti C Ti C Ti Si Ti C Ti C Ti Si Ti C Ti C Ti Si Ti C Ti C Ti Si Ti C Ti C Ti Si Ti C Ti C Ti Si Ti C Ti C Ti Si Ti C Ti C Ti Si Ti C Ti C Ti Si Ti C Ti C Ti Si Ti C Ti C Ti Si Ti C Ti C Ti Si Ti C Ti C Ti Si Ti C Ti C Ti Si", "substrate_atoms": 32, "positions_from_the_learned_potential_A": [[-3.08, 5.34, 6.69], [1.95, 7.3, 6.69], [1.13, 1.97, 6.69], [6.86, 2.73, 6.77], [-1.06, 7.31, 6.77], [2.64, 4.57, 6.78], [-0.0, 4.87, 8.02], [4.22, 2.43, 8.02], [-1.04, 1.81, 9.72], [-2.13, 7.31, 9.72], [3.17, 5.5, 9.72], [-2.57, 4.45, 9.7], [5.14, 0.0, 9.7], [1.65, 2.86, 9.7], [4.22, 2.44, 11.29], [-0.0, 4.87, 11.29], [5.24, 5.54, 12.89], [2.16, 7.3, 12.9], [1.04, 1.78, 12.82], [-1.66, 2.88, 12.89], [-0.88, 7.3, 12.97], [2.55, 4.42, 12.88], [0.01, 4.8, 14.49], [4.21, 2.5, 14.48], [-0.98, 1.72, 15.96], [2.01, 0.02, 15.92], [3.16, 5.45, 16.19], [5.92, 4.33, 16.03], [5.09, 0.0, 15.77], [1.69, 2.96, 16.07], [4.29, 2.22, 17.67], [-0.15, 5.31, 17.7], [4.86, 0.03, 33.63], [1.24, 5.6, 32.74], [2.45, 6.99, 31.41], [4.86, 0.03, 30.17], [1.24, 5.6, 29.11], [2.45, 6.99, 27.15], [1.24, 5.6, 25.19], [4.86, 0.03, 24.12], [2.44, 6.99, 22.85], [1.24, 5.6, 21.55], [4.79, 0.05, 20.54], [4.38, 7.0, 18.34], [2.45, 2.12, 33.63], [3.05, 0.38, 32.74], [4.25, 1.77, 31.41], [2.45, 2.12, 30.17], [3.05, 0.38, 29.11], [4.25, 1.77, 27.15], [3.05, 0.38, 25.19], [2.45, 2.12, 24.12], [4.25, 1.78, 22.86], [3.04, 0.37, 21.66], [2.45, 2.14, 20.53], [-1.4, 2.72, 18.6], [-2.38, 6.3, 33.63], [-1.77, 4.56, 32.74], [-0.57, 5.95, 31.41], [-2.37, 6.3, 30.17], [-1.77, 4.56, 29.11], [-0.57, 5.95, 27.15], [-1.77, 4.55, 25.19], [-2.37, 6.29, 24.12], [-0.56, 5.93, 22.85], [-1.73, 4.55, 21.61], [-2.42, 6.26, 20.58], [6.25, 0.05, 18.36], [0.03, 4.21, 33.63], [0.64, 2.47, 32.74], [1.84, 3.86, 31.41], [0.04, 4.21, 30.17], [0.64, 2.47, 29.11], [1.84, 3.86, 27.15], [0.64, 2.47, 25.19], [0.04, 4.21, 24.12], [1.86, 3.88, 22.85], [0.65, 2.44, 21.62], [0.08, 4.09, 20.53], [2.15, 3.98, 18.57], [-0.57, 1.08, 33.63], [4.25, 6.64, 32.74], [1.24, 0.73, 31.41], [-0.57, 1.08, 30.17], [4.25, 6.64, 29.11], [1.24, 0.73, 27.15], [4.26, 6.64, 25.19], [-0.57, 1.08, 24.12], [1.25, 0.73, 22.86], [4.24, 6.65, 21.63], [-0.59, 1.07, 20.54], [2.77, 0.26, 18.74], [3.05, 5.25, 33.63], [3.65, 3.51, 32.74], [4.86, 4.9, 31.41], [3.05, 5.25, 30.17], [3.65, 3.51, 29.11], [4.86, 4.9, 27.15], [3.65, 3.51, 25.19], [3.05, 5.25, 24.12], [4.84, 4.91, 22.87], [3.65, 3.54, 21.59], [3.07, 5.3, 20.49], [5.31, 4.8, 18.4], [5.46, 3.16, 33.63], [6.06, 1.42, 32.74], [-1.17, 2.82, 31.41], [5.46, 3.16, 30.17], [6.06, 1.43, 29.11], [-1.17, 2.81, 27.15], [6.06, 1.42, 25.19], [5.46, 3.16, 24.12], [-1.16, 2.81, 22.87], [6.04, 1.42, 21.61], [5.5, 3.21, 20.6], [0.97, 1.98, 18.28]], "relaxed_positions_A": [[-3.08, 5.34, 6.69], [1.95, 7.3, 6.69], [1.13, 1.97, 6.69], [6.86, 2.73, 6.77], [-1.06, 7.31, 6.77], [2.64, 4.57, 6.78], [-0.0, 4.87, 8.02], [4.22, 2.43, 8.02], [-1.04, 1.81, 9.72], [-2.13, 7.31, 9.72], [3.17, 5.5, 9.72], [-2.57, 4.45, 9.7], [5.14, 0.0, 9.7], [1.65, 2.86, 9.7], [4.22, 2.44, 11.29], [0.0, 4.87, 11.29], [5.26, 5.54, 12.87], [2.18, 7.3, 12.89], [1.06, 1.79, 12.8], [-1.67, 2.89, 12.89], [-0.82, 7.31, 13.09], [2.56, 4.43, 12.85], [0.02, 4.75, 14.46], [4.2, 2.58, 14.47], [-1.02, 1.74, 15.98], [2.01, 0.05, 15.92], [3.15, 5.49, 16.22], [5.91, 4.36, 16.07], [4.98, 0.01, 15.57], [1.69, 3.0, 16.1], [4.28, 2.2, 17.69], [-0.12, 5.33, 17.68], [4.86, 0.02, 33.72], [1.24, 5.58, 32.82], [2.45, 6.98, 31.5], [4.86, 0.02, 30.26], [1.24, 5.58, 29.19], [2.45, 6.97, 27.23], [1.24, 5.58, 25.27], [4.86, 0.02, 24.2], [2.44, 6.97, 22.93], [1.25, 5.59, 21.63], [4.81, 0.04, 20.61], [4.42, 7.01, 18.38], [2.45, 2.1, 33.72], [3.05, 0.36, 32.82], [4.25, 1.76, 31.5], [2.45, 2.1, 30.26], [3.05, 0.36, 29.19], [4.25, 1.75, 27.23], [3.05, 0.36, 25.27], [2.45, 2.1, 24.2], [4.25, 1.76, 22.93], [3.04, 0.36, 21.71], [2.46, 2.13, 20.6], [-1.4, 2.69, 18.64], [-2.37, 6.28, 33.72], [-1.77, 4.54, 32.82], [-0.57, 5.93, 31.5], [-2.37, 6.28, 30.26], [-1.77, 4.54, 29.19], [-0.57, 5.93, 27.23], [-1.77, 4.54, 25.27], [-2.37, 6.28, 24.2], [-0.56, 5.92, 22.93], [-1.74, 4.52, 21.68], [-2.41, 6.25, 20.64], [6.31, 0.12, 18.47], [0.04, 4.19, 33.72], [0.64, 2.45, 32.82], [1.84, 3.84, 31.5], [0.04, 4.19, 30.26], [0.64, 2.45, 29.19], [1.84, 3.84, 27.23], [0.64, 2.45, 25.27], [0.04, 4.19, 24.2], [1.86, 3.85, 22.94], [0.65, 2.44, 21.68], [0.09, 4.1, 20.59], [2.12, 4.0, 18.65], [-0.57, 1.06, 33.72], [4.26, 6.63, 32.82], [1.24, 0.71, 31.5], [-0.57, 1.06, 30.26], [4.26, 6.63, 29.19], [1.24, 0.71, 27.23], [4.26, 6.63, 25.27], [-0.56, 1.06, 24.2], [1.25, 0.72, 22.94], [4.25, 6.63, 21.7], [-0.58, 1.04, 20.6], [2.76, 0.24, 18.78], [3.05, 5.24, 33.72], [3.65, 3.49, 32.82], [4.86, 4.89, 31.5], [3.05, 5.23, 30.26], [3.65, 3.5, 29.19], [4.86, 4.88, 27.23], [3.65, 3.49, 25.27], [3.05, 5.23, 24.2], [4.85, 4.9, 22.95], [3.66, 3.53, 21.66], [3.08, 5.27, 20.58], [5.35, 4.79, 18.47], [5.46, 3.15, 33.72], [6.06, 1.41, 32.82], [-1.17, 2.8, 31.5], [5.46, 3.15, 30.26], [6.06, 1.41, 29.19], [-1.17, 2.8, 27.23], [6.06, 1.41, 25.27], [5.46, 3.15, 24.2], [-1.16, 2.79, 22.95], [6.05, 1.4, 21.67], [5.51, 3.18, 20.65], [0.97, 2.0, 18.3]], "largest_force_eV_per_A": 0.032}, "notes_on_the_results": {"warnings": ["The joined cell has rearranged, moving an atom of Si in Ti₃SiC₂ by 3.1 Å, and another search could end elsewhere.", "Alone, the slab of Ti₃SiC₂ has rearranged, moving an atom of Si by 2.5 Å. Its bare levels are that slab's, and the work is measured against it."]}, "run_times": ["structure search with the learned potential PET-MAD and D3 (116 atoms): 534 s on 16 vCPUs (AMD EPYC).", "r²SCAN+rVV10 relaxation of a slab in our DFT code, 7 runs (32 to 116 atoms): 44 to 144 s each on 16 vCPUs (AMD EPYC).", "r²SCAN+rVV10 single point of a slab in our DFT code, 8 runs (32 to 116 atoms): 18 to 148 s each on 16 vCPUs (AMD EPYC, Intel Xeon).", "r²SCAN+rVV10 relaxation of a slab in our DFT code (32 atoms): 88 s on 16 vCPUs (Intel Xeon)."]}